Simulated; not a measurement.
{"formula": "Cs3TlMn2Cl8", "space_group": "P-3m1", "property": "refractive index and optical absorption", "method": {"name": "r²SCAN+U+rVV10 by independent particles, moved to HSE06's gap, without excitons, local fields, phonons or spin–orbit coupling", "program": "dft", "known_error": "We have no test on magnets, and in our tests on 54 other crystals with direct gaps over 1.2 eV, it missed the refractive index measured below the gap by 3% on average."}, "notes": ["In a magnet one shift for all transitions is crude, and those within an ion's own shell, which colour many such crystals, are missing. If p, d or f levels of Tl form a band edge, spin–orbit coupling mixes them, which can brighten a weak or forbidden transition, though not one that parity forbids, and can shrink the spread between polarisations.", "Spin–orbit coupling, which is left out, narrows the band gap by an estimated 0.27 eV, and may move the onsets by as much.", "The onsets share the error of HSE06's gap. In our tests on 44 magnetic insulators of 3d metals, HSE06 missed the measured gap, mostly an edge of absorption, by 0.7 eV on average, and was usually too wide.", "The remaining notes are on the crystal's structure and ground state.", "In our tests on five chlorides and bromides, the gap in r²SCAN with a U was up to 1.5 eV too narrow.", "With spin–orbit coupling a gap in r²SCAN+U+rVV10 is usually too narrow, so it needn't be nearer the real one than the gap without.", "r²SCAN+U+rVV10 can choose the wrong magnetic order, or give one to a crystal that really has none."], "structure": {"cell": {"a": 7.476, "c": 9.855}, "sites": [["Cs", "1a", 0, 0, 0], ["Cs", "2d", "1/3", "2/3", 0.385], ["Tl", "1b", 0, 0, 0.5], ["Mn", "2d", "1/3", "2/3", 0.8179], ["Cl", "2d", "1/3", "2/3", 0.0516], ["Cl", "6i", 0.1706, 0.8294, 0.7077]], "relaxed_in": "r²SCAN+U+rVV10 (U = 1.7 eV on Mn)", "starting_structure": "a calculated one from the Alexandria database"}, "values": {"refractive_index_at_long_wavelengths": 1.7, "electronic_permittivity": 2.9, "refractive_index_at_589_nm": 1.73, "refractive_index_at_589_nm_by_polarisation": {"across c": 1.72, "along c": 1.77}, "birefringence_at_long_wavelengths": 0.051, "birefringence_at_589_nm": 0.055, "abbe_number": 31, "onset_of_direct_absorption_at_1_per_μm_eV": 4.96, "onset_above_band_gap_eV": 0.07, "onset_of_direct_absorption_at_10_per_μm_eV": 4.96, "direct_absorption_at_589_nm_per_μm": 0, "efficiency_of_an_ideal_solar_cell_0.5_μm_thick_by_direct_absorption_percent": 0.0}, "ground_state": {"method": "r²SCAN+U+rVV10", "program": "dft", "energy_above_hull_meV_per_atom": 81, "magnetic_order": "antiferromagnetic"}, "notes_on_the_results": {"notes": ["Every transition is moved up by 0.63 eV, which makes the least direct gap 4.96 eV, as in HSE06. The band gap in HSE06 is 4.90 eV, and without phonons nothing is absorbed between the two.", "The transition across r²SCAN+U+rVV10's least direct gap, at M, is weak: its Kane energy 2|p|²/m is 0.70 eV, as a mean over polarisations (1.0 across c and 0.03 along c). The first transition at that point whose mean Kane energy is 1 eV or more lies 1.69 eV higher. But absorption is strong just above that gap, so the transition across the least direct gap doesn't describe the edge.", "Some polarisation reaches 1 per μm at 4.96 eV, and at 5.32 eV all of them do, a spread of 0.36 eV. By axis, it is first reached at 4.96 eV across c and 5.32 eV along c.", "Up to 12 eV, the mean ε₂, smoothed by 0.1 eV, has peaks of 2.2 at 5.6 eV, 2.8 at 7.0 eV, 2.9 at 9.2 eV and 2.8 at 10.3 eV."]}, "run_times": {"this_property": ["HSE06 single point with band energies (14 atoms, 18 k-points, bands at 2 k-points, spin-polarised): 55 s on 16 vCPUs (Intel Xeon).", "r²SCAN+U+rVV10 single point with independent-particle optics (14 atoms, 100 k-points, 155 bands, k·p interpolation between the k-points, spin-polarised): 92 s on 16 vCPUs (Intel Xeon).", "r²SCAN+U+rVV10 single point with independent-particle optics (14 atoms, 100 k-points, 1 k-point for the optics, 49 empty bands, spin-polarised): 62 s on 16 vCPUs (Intel Xeon).", "Together these used 56 vCPU-minutes."]}}